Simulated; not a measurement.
{"property": "capture of carriers at a defect's level", "host": "β-Ga₂O₃", "formula": "Ga2O3", "space_group": "C2/m", "defect": "C on a site of O next to Ca on a site of Ga", "symbol": "C_O–Ca_Ga", "level": "(+3/+2)", "lies_on": "site 1 of O's 3 kinds (3 Ga at a mean 1.91 Å in the crystal) and site 2 of Ga's 2 kinds (6 O at a mean 2.00 Å in the crystal)", "method": "Every value is calculated by DFT, and not measured, in our plane-wave PAW DFT code. Each is under its method's name: the screened hybrid HSE06; DD-r²SCAN, which is r²SCAN with a share of 1/ε∞ = 0.265 of unscreened exact exchange; the middle-range hybrid HISS; or plain r²SCAN, whose gap is too narrow. The cell has 170 sites, on r²SCAN's lattice, with one mean-value k-point and smooth cutoffs centred on 510 eV (HSE06 and HISS) and 540 eV (DD-r²SCAN and r²SCAN). Each charge's start came from a search of many sites, shapes and spins in r²SCAN and HSE06, on an earlier build. HSE06 relaxed those starts. To find two states that a downhill path joins, one charge's structure is then given the other charge and relaxed. Each method relaxed both states at those spins, and followed each along the line through the minima, with closed shells kept unpolarised. Lower electronic states were searched for at both minima's structures, and not at the other points. The points take a looser SCF tolerance than the default, which moved a test's energy by under 0.2 meV. Where the carrier leaves its orbital on the defect, the difference of the two curves is extended as a straight line. Levels have Kumagai and Oba's correction (Phys. Rev. B 89, 195205), and count from that method's own band edges. The ions beyond the cell are added, as a second vibration that a point charge displaces, to the relaxation energies, Huang–Rhys factors, light, barriers and cross-sections. Cross-sections follow Alkauskas, Yan and Van de Walle (Phys. Rev. B 90, 075202), on each method's anharmonic curves. All take HSE06's electron–phonon coupling with the bands within 26 meV of the edge, uncorrected for the cell's charge, and a point charge's Sommerfeld factor at HSE06's harmonic mean mass. That analysis is by our own code. There is no spin–orbit coupling, dispersion term, vibrational entropy or narrowing of the gap by vibrations.", "lab_check": {"result": "This kind missed most of the marks that were set before it was compared with measurements. Only its levels passed. The figures are HSE06's, mostly for Si, Ge and GaN, and no gate oxide or silicon nitride was checked.", "levels": "Passed in HSE06 and DD-r²SCAN, and missed in the other two. 55 of 57 were found, and missed by 0.13 eV on average (10% of the gap), and by up to 0.67. DD-r²SCAN's missed by 0.13, HISS's by 0.18 and r²SCAN's by 0.28. Differences within a host missed by 0.14 eV, which is 90% of their mean size, though those over 0.2 eV had the right sign in 93% of pairs. The only three in oxides (Ga₂O₃ and ZnO) were all about 0.4 eV too shallow (34 to 71% of their depth). HSE06's gaps of GaN and AlN are 8% too narrow, and the other hybrids' 5 to 16% too wide. Oxides' gaps may be further off.", "relaxation_energies": "Missed. 20 were too large by 0.17 eV on average (53% of the measured mean), as an offset and not a factor, and the other hybrids' were larger still. In GaN about 0.07 eV of that comes from how the measured ones are defined. Changes within a host were good to 28%, and those over 0.1 eV had the right sign in 96% of pairs. Ten phonon energies were 37% too low, largely as they leave out the ions beyond the cell.", "light": "Missed. All 16 energies were too low, by 0.45 eV on average (17%; DD-r²SCAN's missed by 12% and HISS's by 11%) and by up to 1.3 in ZnO, though changes over 0.2 eV within a host all had the right sign. Ten widths in GaN were within 11% on average, but their order was unreliable.", "cross_sections": "Missed badly. 30 of 44 got a value. The 16 that release under three times their relaxation energy were off by a median factor of 10, and by up to 10⁵. The other 14 were off by a median factor of about 6,000, and by up to 10¹⁰ or more, nearly all too low, as were all 7 at attractive centres.", "barriers": "Missed. The cross-sections' own had a value for only 11, which missed by 0.02 eV on average, or as much as their size. Of the 16 classical barriers on the curves, 8 were under 0.1 eV, and the rest were 0.12 to 2.3 eV. So a high barrier or a small cross-section here doesn't show that the real capture is slow."}, "known_error": "A random sample, of 69 levels of 25 defects, was repeated in HSE06 in a cell about twice as large, at one k-point. In gaps over 2 eV the levels moved by 0.3% of the gap on average, the relaxation energies by 1.5% of their mean and the barriers by 5% of theirs. In narrower gaps those were 1.3%, 7% and 27%, the last mostly in a few cases. Cross-sections typically moved under twofold, but at worst by over 10⁵ (in Ge). By the later, fuller set of those repeats, about one in nine distances between the minima, and one in seven Huang–Rhys factors, moved by 10% or more. Searching 26 crossings in all coordinates changed their barriers by about 20% of their mean, and lowered 5 by over 0.1 eV. In a small cell, VASP's HSE06 repeated 172 sums of the two relaxation energies to 0.3% of their mean in the wider gaps, and to 0.5% in the narrower. In one more it ended in another electronic state, and was 55% higher. A barrier that rests on an extended curve is rough. Searching 61 defects again, with three times the random moves, found a lower state at 7 of their 183 stable charges (4%).", "definitions": "Q is the mass-weighted distance along the straight line from the higher charge's minimum (x = 0) to the lower's (x = 1). A charge's relaxation energy is its energy at the other's structure above its own minimum. Its phonon energy is from the cell's curvature along Q about that minimum, and its Huang–Rhys factor counts the phonons in its relaxation. A barrier on the curves is the least classical energy at which the two states meet, with the carrier at its band's edge. Tunnelling or a crossing off the line can make a real activation energy far lower, and a repulsive centre's field adds to it. Marcus's is (released − λ)²/4λ, for the mean relaxation energy λ, where the two are within twofold. A capture is inverted if it releases more than the final charge's relaxation energy. Light's energies are vertical ones, between the level and that band's edge. They're given where they lie in the gap and both charges keep the carrier on the defect, and don't show that it glows. A width is at half height, for a Gaussian. It takes one vibration along the line for all those in the cell, and so is narrower than they would give wherever soft and stiff ones both take part. A cross-section is for direct capture by many phonons alone, into one final structure, and is the coefficient over √(3kT/m), with the density-of-states mass. It leaves out capture through excited or hydrogen-like states, other vibrations, Auger capture and light, so a real one can be far larger. The carrier is taken to be in its band, though many oxides trap holes by themselves. A host's atom between the sites, with an empty site beside it, has sometimes just swung aside by about 1 Å, with its bonds whole. A small v is a vacancy.", "notes_with_values_in_HSE06_unless_they_name_another_method": ["In this host HSE06 traps a hole with no defect, about 0.24 eV from its band's edge. So a defect binds one only by as much as its level is deeper than that.", "Some of these results are doubtful; see the notes after them."], "band_gap_eV": {"HSE06": 4.21, "DD-r²SCAN": 5.54, "HISS": 5.39, "r²SCAN": 3.02}, "level_above_valence_band_eV": {"HSE06": 2.27, "DD-r²SCAN": 2.9, "HISS": 2.8, "r²SCAN": 1.25}, "distance_between_the_minima_u½Å": {"HSE06": 3.04, "DD-r²SCAN": 3.05, "HISS": 3.07, "r²SCAN": 2.99}, "longest_move_of_an_atom_Å": {"HSE06": 0.24, "DD-r²SCAN": 0.24, "HISS": 0.25, "r²SCAN": 0.23}, "part_of_each_relaxation_energy_from_ions_beyond_the_cell_eV": 0.3, "states": [{"charge": 3, "net_spin_μB": 0, "structure_in_HSE06": "One C lies between the sites, with 2 O at 1.28 Å and 1 Ga at 2.10 Å. One Ca lies on a 6-fold site of Ga, with 5 O at 2.13 to 2.33 Å. A 3-fold site of O is empty, 1.71 Å from the C and 1.88 Å from the Ca. Those two atoms are 3.56 Å apart. Of the host's other atoms, these have drawn apart: O–Ga from 1.94 to 2.69 Å and Ga–O from 1.94 to 3.03 Å.", "relaxation_energy_eV": {"HSE06": 1.58, "DD-r²SCAN": 1.67, "HISS": 1.71, "r²SCAN": 1.45}, "phonon_energy_meV": {"HSE06": 33, "DD-r²SCAN": 34, "HISS": 35, "r²SCAN": 33}, "Huang_Rhys_factor": {"HSE06": 42.0, "DD-r²SCAN": 44.0, "HISS": 45.0, "r²SCAN": 39.0}}, {"charge": 2, "net_spin_μB": 1, "structure_in_HSE06": "One C lies between the sites, with 2 O at 1.37 to 1.40 Å and 1 Ga at 2.03 Å. One Ca lies on a 6-fold site of Ga, with 5 O at 2.14 to 2.33 Å. A 3-fold site of O is empty, 1.49 Å from the C and 1.79 Å from the Ca. Those two atoms are 3.24 Å apart. Of the host's other atoms, these have drawn apart: O–Ga from 1.94 to 2.63 Å and Ga–O from 1.94 to 2.98 Å.", "relaxation_energy_eV": {"HSE06": 1.54, "DD-r²SCAN": 1.64, "HISS": 1.67, "r²SCAN": 1.45}, "phonon_energy_meV": {"HSE06": 37, "DD-r²SCAN": 37, "HISS": 38, "r²SCAN": 36}, "Huang_Rhys_factor": {"HSE06": 38.0, "DD-r²SCAN": 40.0, "HISS": 40.0, "r²SCAN": 36.0}}], "electron_capture": {"reaction": "C_O–Ca_Ga(+3) + e⁻ → C_O–Ca_Ga(+2)", "centre": "attractive", "energy_released_eV": {"HSE06": 1.94, "DD-r²SCAN": 2.64, "HISS": 2.59, "r²SCAN": 1.78}, "barrier_rests_on_an_extended_curve_in": "HSE06, DD-r²SCAN, HISS and r²SCAN", "barrier_on_the_curves_eV": {"HSE06": 0.03, "r²SCAN": 0.03}, "Marcus's_barrier_eV": {"HSE06": 0.02, "DD-r²SCAN": 0.15, "HISS": 0.12, "r²SCAN": 0.02}, "emitted_light_eV": {"HSE06": 0.39, "DD-r²SCAN": 1.0, "HISS": 0.92, "r²SCAN": 0.33}, "its_width_at_0_K_eV": {"DD-r²SCAN": 0.58, "HISS": 0.59}, "absorbed_light_that_frees_the_carrier_eV": {"HSE06": 3.52, "DD-r²SCAN": 4.31, "HISS": 4.31}, "direct_multiphonon_cross_section_at_300_K_cm²": {"HSE06": 4.7e-14, "DD-r²SCAN": 1.1e-15, "HISS": 2.2e-15, "r²SCAN": 5.6e-14}, "its_range_among_the_hybrids_in_decades": 1.6, "in_HSE06": {"coupling_eV_per_u½Å": 0.021, "coupling_taken_at": "C_O–Ca_Ga(+2)", "Sommerfeld_factor_at_300_K": 23.0, "coefficient_at_300_K_cm³_per_s": 1.1e-06, "cross_section_cm²": {"150 K": 7.7e-14, "450 K": 3.5e-14}, "its_activation_energy_near_300_K_eV": -0.02}}, "hole_capture": {"reaction": "C_O–Ca_Ga(+2) + h⁺ → C_O–Ca_Ga(+3)", "centre": "repulsive", "energy_released_eV": {"HSE06": 2.27, "DD-r²SCAN": 2.9, "HISS": 2.8, "r²SCAN": 1.25}, "barrier_on_the_curves_eV": {"HSE06": 0.09, "r²SCAN": 0.01}, "Marcus's_barrier_eV": {"HSE06": 0.08, "DD-r²SCAN": 0.23, "HISS": 0.18, "r²SCAN": 0.01}, "emitted_light_eV": {"HSE06": 0.69, "DD-r²SCAN": 1.23, "HISS": 1.08}, "its_width_at_0_K_eV": {"DD-r²SCAN": 0.62, "HISS": 0.64}, "absorbed_light_that_frees_the_carrier_eV": {"HSE06": 3.82, "DD-r²SCAN": 4.54, "HISS": 4.47, "r²SCAN": 2.7}, "doubts_on_the_cross_section": "A point charge overstates the repulsion of so heavy or weakly screened a carrier.", "direct_multiphonon_cross_section_at_300_K_cm²": {"HSE06": "under 1e-24", "DD-r²SCAN": "under 1e-24", "HISS": "under 1e-24", "r²SCAN": "under 1e-24"}, "in_HSE06": {"coupling_eV_per_u½Å": 0.0009, "coupling_taken_at": "C_O–Ca_Ga(+3)", "Sommerfeld_factor_at_300_K": 2.8e-09}}, "agreement_between_methods": {"the_level_lies": {"in the gap's upper half": "HSE06, DD-r²SCAN and HISS", "in the gap's lower half": "r²SCAN"}, "the_lower_barrier_on_the_curves_is": {"the electron's": "HSE06 and DD-r²SCAN", "neither, within 0.05 eV or both too high": "HISS and r²SCAN"}, "the_electron's_capture_is": {"inverted": "HSE06, DD-r²SCAN, HISS and r²SCAN"}, "the_hole's_capture_is": {"inverted": "HSE06, DD-r²SCAN and HISS", "not inverted": "r²SCAN"}, "range_of_λ_among_the_hybrids_as_percent_of_its_mean": 8}, "atoms_in_HSE06": {"orbital_that_takes_the_carrier": "By Löwdin's projections at x = 0.5 and one k-point, which can make like atoms differ, it has 55% on C1 (mostly p), 11% on O2 (mostly p) and 11% on O1 (mostly p), and 1% on the half of the atoms that is furthest from the defect.", "bonds_and_near_distances_that_change_most_Å_from_+3_to_+2": ["Ga2–O2 2.252 → 2.031", "Ga3–O2 2.129 → 1.954", "O2–C1 1.284 → 1.399", "Ga5–O1 2.293 → 2.191", "Ga4–O1 2.036 → 1.944", "O1–C1 1.275 → 1.366"], "columns": "atom | place at x = 0, in Å from the defect's middle | move to x = 1, in Å | moments at x = 0 and 1, in μB | Bader charges likewise", "nearest_atoms": ["C1 | 0.64 1.38 -0.88 | -0.08 -0.17 0.15 | 0.00 0.51 | 1.27 0.59", "Ca1 | -0.50 -1.46 0.95 | 0.04 0.06 -0.05 | 0.00 0.03 | 1.58 1.58", "O1 | 1.91 1.34 -0.97 | -0.01 -0.01 -0.03 | 0.00 0.11 | -1.31 -1.28", "O2 | 0.11 2.44 -0.38 | -0.07 0.01 0.04 | 0.00 0.11 | -1.30 -1.26", "Ga1 | -0.57 0.15 -2.07 | -0.01 0.01 0.03 | 0.00 0.05 | 1.83 1.82", "O3 | -2.62 -1.42 0.73 | 0.02 0.00 -0.01 | 0.00 0.00 | -1.36 -1.36", "O4 | 0.02 -3.21 -0.20 | -0.01 0.01 -0.01 | 0.00 0.00 | -1.36 -1.36", "O5 | 1.54 -1.36 1.84 | 0.01 -0.01 0.01 | 0.00 0.00 | -1.37 -1.37", "O6 | -0.63 -3.08 2.53 | 0.00 0.02 -0.02 | 0.00 0.00 | -1.35 -1.35", "O7 | -0.68 0.17 2.60 | 0.02 0.04 -0.05 | 0.00 0.01 | -1.34 -1.35", "Ga2 | -0.72 1.69 1.57 | 0.09 0.02 -0.15 | 0.00 0.04 | 1.99 2.00", "Ga3 | -0.76 3.12 -2.20 | 0.06 -0.03 0.17 | 0.00 0.03 | 1.97 1.98", "Ga4 | 2.83 1.60 0.83 | -0.03 -0.01 -0.12 | 0.00 0.02 | 1.98 1.98", "Ga5 | 2.68 -0.07 -2.61 | -0.04 0.04 0.06 | 0.00 0.01 | 2.04 2.05"]}, "curves_in_HSE06": {"columns": "x | Q in u½Å | the cell's energy in eV above its own minimum, of C_O–Ca_Ga(+3) | of C_O–Ca_Ga(+2). Brackets mark a point that the curve leaves out, as one charge's electrons are changing their state there or before it, and a dash one that wasn't obtained.", "points": ["-1.57 | -4.77 | 2.572 | –", "-1.12 | -3.40 | 1.379 | –", "-0.71 | -2.17 | 0.585 | –", "-0.33 | -1.01 | 0.133 | (1.808)", "0.00 | 0.00 | 0.000 | 1.246", "0.25 | 0.76 | 0.078 | 0.744", "0.50 | 1.52 | 0.316 | 0.345", "0.75 | 2.28 | 0.719 | 0.090", "1.00 | 3.04 | 1.287 | 0.000", "1.32 | 3.99 | 2.229 | 0.152", "1.62 | 4.93 | 3.353 | 0.611", "1.93 | 5.87 | (4.613) | 1.410", "2.25 | 6.84 | (5.984) | 2.610"]}, "host_crystal": {"primitive_cell_Å": ["0.0000 3.0398 0.0000", "-1.3888 0.0000 5.6410", "6.1283 -1.5199 0.0022"], "supercell_matrix": [[-2, -2, -1], [-4, 1, 0], [1, -1, -2]], "nearest_image_Å": 12.6, "means_over_directions_in_r²SCAN": {"optical_permittivity": 3.78, "static_permittivity": 11.0, "mean_longitudinal_optical_phonon_meV": 80}, "masses_of_one_band_and_valley_in_HSE06": {"electron": {"density_of_states": 0.27, "harmonic_mean": 0.27}, "hole": {"density_of_states": 3.7, "harmonic_mean": 3.6}}}, "notes_on_the_results": {"notes_with_values_in_HSE06_unless_they_name_another_method": ["This C_O–Ca_Ga(+3) lies 0.28 eV above the lowest that was found at that charge, which lies on site 2 of Ga's 2 kinds (6 O at a mean 2.00 Å in the crystal) and site 2 of O's 3 kinds (4 Ga at a mean 2.01 Å in the crystal). The level between the two charges' lowest states, which needs a change of site, is at 2.55 eV from the valence band's edge.", "In C_O–Ca_Ga(+3), C has left its site.", "In C_O–Ca_Ga(+2), C has left its site.", "C_O–Ca_Ga(+2) is never the lowest charge (a negative U), by at least 0.06 eV: +3 and +1 are equal at 2.49 eV from the valence band's edge, though their lowest states and its own aren't all on one kind of site.", "In DD-r²SCAN the charge correction of C_O–Ca_Ga(+3) is large or fits poorly, so the level is less sure."]}, "run_times": ["HSE06 relaxation and search for lower electronic states in our DFT code, 4 runs (170 atoms): 22 to 31 s each on one H100.", "HSE06 in our DFT code: both charges' relaxations, the points of both curves, and the searches for lower electronic states (170 atoms): 196 s on one H100.", "HSE06 relaxation of the perfect supercell, and band edges in the primitive cell, in our DFT code (170 atoms): 19 s on one H200.", "HSE06 electron–phonon couplings with the band edges in our DFT code (170 atoms): 161 s on one H100.", "DD-r²SCAN in our DFT code: both charges' relaxations, the points of both curves, and the searches for lower electronic states (170 atoms): 241 s on one H100.", "DD-r²SCAN relaxation of the perfect supercell, and band edges in the primitive cell, in our DFT code (170 atoms): 17 s on one H200.", "HISS in our DFT code: both charges' relaxations, the points of both curves, and the searches for lower electronic states (170 atoms): 319 s on one H100.", "HISS relaxation of the perfect supercell, and band edges in the primitive cell, in our DFT code (170 atoms): 51 s on one H200.", "r²SCAN in our DFT code: both charges' relaxations, the points of both curves, and the searches for lower electronic states (170 atoms): 770 s on 32 vCPUs (Intel Xeon 6975P-C).", "r²SCAN relaxation of the perfect supercell, and band edges in the primitive cell, in our DFT code (170 atoms): 20 s on 32 vCPUs (AMD EPYC)."]}